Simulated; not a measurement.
{"formula": "Ag2TaNbO6", "space_group": "P2_12_12", "property": "band gap", "method": {"name": "HSE06, without phonons or spin–orbit coupling, but for the values that name the coupling", "program": "dft", "known_error": "In our tests on 25 oxides of early transition metals to which it gave 2 to 4 eV, HSE06 missed the measured gap, mostly an edge of absorption, by 0.4 eV on average, and was usually too wide."}, "notes": ["HSE06's band edges were sought on its k-mesh, at points where the ground state's bands lie at or near their edges, and where its own levels pointed to a narrower gap. So a place that symmetry doesn't fix is usually taken from those bands, and is only rough.", "The change that spin–orbit coupling makes to the gap is from HSE06 made self-consistent with it.", "Coordinates of k are in the reciprocal axes of the conventional cell."], "caution": "The crystal's structure or ground state is in some doubt; see the notes after the results.", "values": {"band_gap_eV": 3.2, "gap_type": "indirect", "valence_top_at": "near k = (0.13, 0, 0.5)", "conduction_bottom_at": "zone-boundary point k = (0.5, 0, 0.5)", "least_direct_gap_eV": 3.24, "least_direct_gap_at": "near k = (0.48, 0, 0.5)", "band_gap_with_spin_orbit_eV": 3.15, "gap_type_with_spin_orbit": "direct, or nearly so", "least_direct_gap_with_spin_orbit_eV": 3.15}, "structure": {"cell": {"a": 5.608, "b": 15.649, "c": 5.544}, "sites": [["Ag", "2a", 0, 0, 0.2442], ["Ag", "2b", 0, 0.5, 0.2453], ["Ag", "4c", 0.0201, 0.2503, 0.2418], ["Ta", "4c", 0.0198, 0.375, 0.746], ["Nb", "4c", 0.0206, 0.1251, 0.7461], ["O", "2a", 0, 0, 0.808], ["O", "2b", 0, 0.5, 0.8078], ["O", "4c", 0.0177, 0.7499, 0.6934], ["O", "4c", 0.2115, 0.3897, 0.4644], ["O", "4c", 0.2122, 0.1105, 0.4648], ["O", "4c", 0.2217, 0.6394, 0.0337], ["O", "4c", 0.2214, 0.8601, 0.0353]], "relaxed_in": "r²SCAN", "starting_structure": "a calculated one from the Alexandria database"}, "ground_state": {"method": "r²SCAN", "program": "dft", "energy_above_hull_meV_per_atom": 10, "band_gap_eV": 2.11, "band_gap_with_spin_orbit_eV": 2.05, "magnetic_order": "none"}, "notes_on_the_results": {"notes": ["The remaining notes are on the crystal's structure and ground state.", "Learned potentials relaxed some other structures of this formula and put them higher, and DFT didn't calculate them, so one may still be lower."]}, "run_times": {"this_property": ["HSE06 single point with band energies, 2 runs (40 atoms): 37 s (12 k-points, bands at 4 k-points) and 65 s (18 k-points, bands at 11 k-points) on 16 vCPUs (AMD EPYC).", "HSE06+SOC single point with band energies (40 atoms, 12 k-points, bands at 4 k-points): 8.6 min on 32 vCPUs (Intel Xeon).", "Together these used 5.0 vCPU-hours."]}}